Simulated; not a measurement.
{"formula": "Ba2Ag2HfSe5", "space_group": "C2/m", "property": "dielectric response", "method": {"name": "r²SCAN perturbation theory for the field, and r²SCAN+rVV10 finite displacements for the vibrations, at 0 K", "program": "dft"}, "notes": ["In our tests on crystals that have gaps under 1.5 eV and no Pb or Bi, the electronic permittivity was up to 40% off.", "The indices and the reflectance, at normal incidence, hold well below the gap and above the vibrations, and the polarisability is by Clausius and Mossotti's relation. A single permittivity is a mean over directions, and the single index and the reflectance follow from the mean electronic permittivity. The principal indices are listed lowest first, and the birefringence is their spread.", "Tensors have x along a and y in the plane of a and b, and a Born tensor is that of the atom at its site's listed position, with a row for each direction of the field. An element's sites are numbered in the structure's order.", "The listed frequencies are harmonic, at Γ and transverse, with each degenerate set given once. Stability away from Γ wasn't calculated.", "The values leave out spin–orbit coupling.", "The remaining notes are on the crystal's structure and ground state.", "r²SCAN+rVV10 puts Cu's and Ag's filled d levels too high, so such a compound's gap is typically 0.6 to 1.1 eV too narrow, and can close."], "caution": "Some of these results are doubtful; see the notes after them.", "structure": {"cell": {"a": 13.475, "b": 4.13, "c": 10.857, "beta": 119.36}, "sites": [["Ag", "4i", 0.3406, 0, 0.5734], ["Ba", "4i", 0.1528, 0, 0.7421], ["Hf", "2a", 0, 0, 0], ["Se", "2d", 0, 0.5, 0.5], ["Se", "4i", 0.1587, 0, 0.272], ["Se", "4i", 0.3917, 0, 0.0482]], "relaxed_in": "r²SCAN+rVV10", "starting_structure": "a calculated one, made by putting other elements into a structure from the Materials Project or the Crystallography Open Database and relaxing it with the learned potential PET-OMat"}, "values": {"static_permittivity": 33.5, "electronic_permittivity": 8.14, "ionic_permittivity": 25.4, "refractive_index": 2.85, "principal_refractive_indices": [2.628, 2.901, 3.017], "birefringence": 0.39, "reflectance_below_the_gap": 0.231, "electronic_polarisability_Å3_per_formula_unit": 44.3, "static_permittivity_tensor": [[19.2, 0, 11.7], [0, 40.2, 0], [11.7, 0, 41.1]], "electronic_permittivity_tensor": [[6.92, 0, 0.16], [0, 8.41, 0], [0.16, 0, 9.09]], "born_charges_e": [{"site": "Ag", "mean": 1.27, "tensor": [[1.16, 0, 0], [0, 1.14, 0], [-0.13, 0, 1.51]]}, {"site": "Ba", "mean": 2.72, "tensor": [[2.98, 0, 0.04], [0, 2.55, 0], [0.04, 0, 2.62]]}, {"site": "Hf", "mean": 5.88, "tensor": [[3.08, 0, 0.55], [0, 7.5, 0], [1.2, 0, 7.07]]}, {"site": "Se1", "mean": -2.37, "tensor": [[-2.38, 0, -0.23], [0, -2.05, 0], [-0.18, 0, -2.69]]}, {"site": "Se2", "mean": -2.82, "tensor": [[-2.03, 0, -0.6], [0, -1.98, 0], [-0.93, 0, -4.45]]}, {"site": "Se3", "mean": -2.92, "tensor": [[-2.46, 0, 0.4], [0, -4.43, 0], [0.51, 0, -1.86]]}], "infrared_active_frequencies_cm-1": [22, 41, 51, 59, 87, 94, 101, 116, 130, 133, 145, 151, 157, 168, 184], "permittivity_that_each_adds": [8.63, 5.16, 0.5, 0.25, 0.31, 1.49, 3.97, 0.41, 1.29, 0.93, 0.03, 1.6, 0.53, 0.14, 0.13], "other_optical_frequencies_cm-1": [56, 62, 69, 86, 93, 105, 118, 134, 145, 154, 177, 203], "highest_polar_longitudinal_frequency_cm-1": 211}, "ground_state": {"method": "r²SCAN+rVV10", "program": "dft", "energy_above_hull_meV_per_atom": 30, "magnetic_order": "none"}, "notes_on_the_results": {"notes": ["The least direct gap is only 0.80 eV in r²SCAN+rVV10, whose gaps are usually too narrow, so the electronic permittivity and the figures that grow with it may be too large. In our tests r²SCAN's ε∞ was 7% above measurement in GaAs, but 29% in Cu₂O, whose band edge has d states.", "Of the 25.4 that the ions add to the mean permittivity, 8.63 comes from the vibration at 22 cm⁻¹ (kinetic energy 69% Ag, 17% Se and 12% Ba), 5.16 from that at 41 cm⁻¹ (74% Hf and 16% Ag) and 3.97 from that at 101 cm⁻¹ (85% Se). The polar vibrations' mean frequency, weighted by what each adds and taken over inverse squares, is 34 cm⁻¹.", "The lowest optical vibration's kinetic energy is 69% Ag, 17% Se and 12% Ba, and the highest one's 96% Se.", "The structure's symmetry forbids piezoelectricity."], "on_the_method": {"known_error": "In our tests against measurements, in r²SCAN, electronic permittivities over 5, in transition metals' compounds, were typically 16% too high (12 crystals), and static ones from 20 to 40 were 16% off (20, mostly measured at room temperature)."}}, "run_times": {"this_property": ["r²SCAN+rVV10 finite-difference Γ-point phonons with their ground state, 2 runs (10 atoms): 2.1 min (108 k-points) and 6.7 min (400 k-points) on 16 vCPUs (AMD EPYC).", "r²SCAN DFPT permittivity and Born charges with their ground state (10 atoms, 108 k-points, 450-point k-mesh for the density and further k-points of its own for the field's response): 4.1 min on 16 vCPUs (AMD EPYC).", "Together these used 3.4 vCPU-hours."]}}